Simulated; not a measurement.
{"title": "H• breaking the Ge–Si back bond of (*Si)₂GeF₂, from the Ge side, on Si₀.₅Ge₀.₅(100)-(2×1), with one F on each dimer atom (after 1 F₂), at site 3", "sort": "a radical's attack on a back bond", "process": "chemical etching, by neutral molecules or atoms in a vacuum, with no ions, light or solvent", "equation": "(*Si)₂GeF₂ + H(g) → (*Si)GeHF₂ + *Si•", "notation": "A star marks an atom that is bound to the rest of the solid, a dot a dangling bond, and (g) one molecule or atom in the gas.", "surface": "Si₀.₅Ge₀.₅(100)-(2×1), with one F on each dimer atom. It was made from the H-ended face, with F in place of each H. The surface had already been through (*Si)₂(*SiF)GeF + F₂(g) → (*Si)₂GeF₂ + *SiF₂. Each earlier step gave the lowest such product that a search found, whatever its barrier.", "molecules": ["H, hydrogen atom"], "series": [{"series": "A radical breaks one of a surface atom's bonds (the surface: Si₀.₅Ge₀.₅(100)-(2×1), with one F on each dimer atom; the site: 3; the bond: to *Si (a back bond); the atom's end groups: F₂; the atom's bonds to the solid: 2; the atom that the radical attacks: the reacting one; the earlier steps: 1 × F₂)", "what_changes": "the etchant", "here": "H"}, {"series": "A radical breaks one of a surface atom's bonds (the etchant: H; the atom's end groups: F₂; the atom's bonds to the solid: 2; the atom that the radical attacks: the reacting one; the earlier steps: 1 × F₂; the kind of bond: one to the solid)", "what_changes": "the surface and its site, and where an atom has unlike bonds the one that breaks", "here": "Si₀.₅Ge₀.₅(100)-(2×1), with one F on each dimer atom; site 3; (*Si)₂GeF₂; bond to *Si (a back bond)"}, {"series": "A radical breaks one of a surface atom's bonds (the etchant: H; the surface: Si₀.₅Ge₀.₅(100)-(2×1), with one F on each dimer atom; the site: 3; the atom's end groups at first: F; the atom that the radical attacks: the reacting one; the kind of bond: one to the solid; the earlier steps' gas: F₂)", "what_changes": "the number of earlier steps on that atom, and where an atom has unlike bonds the one that breaks", "here": "1, (*Si)₂GeF₂, bond to *Si (a back bond)"}, {"series": "A radical breaks one of a surface atom's bonds (the etchant: H; the surface: Si₀.₅Ge₀.₅(100)-(2×1), with one X on each dimer atom; the site: atom 50, (*Si)₂GeX₂; the bond: to *Si (a back bond); the atom's end groups: X₂; the atom's bonds to the solid: 2; the atom that the radical attacks: the reacting one; the earlier steps: 1 × X₂)", "what_changes": "the halogen X", "here": "F"}], "method": {"slab": "The slab was cut from the bulk crystal, with 7 atomic layers and an H-capped back. The lowest 2 layers and their H are held. For this record DFT relaxed all but the 32 held atoms of the slab's 82 (Ge₂₈Si₂₈H₁₆F₁₀), in a periodic cell of 11.07 by 11.07 Å at 90° (1.22 nm²) that is 25 Å high.", "dft": "Plane-wave PAW DFT, with a cutoff of 570 eV (around which the plane waves fade out), a 2×2 mesh of k-points shifted from Γ by 0.5 and 0.5 of a step, Gaussian smearing of 0.01 eV and a dipole correction. Each gas is one molecule in a box, at the same cutoff. Structures were converged on r²SCAN+rVV10's own forces, to 0.03 eV/Å unless a doubt says otherwise, by our optimiser, in which a learned potential only chooses the next point. Each energy is then a single point with a search for lower electronic states, magnetic ones included. The values in HSE06-D3(BJ), rev-vdW-DF2 and RPBE are such single points on r²SCAN+rVV10's structures, and not those methods' own minima or saddles. RPBE has no dispersion term, so can put a state that dispersion binds, as it does a large adsorbed molecule, far too high.", "search": "Paths were searched with the potential PET-MAD (PET-MAD-S 1.6, learned from r²SCAN without spin), with D3(BJ) added. From 2 choices of reacting atoms it relaxed 80 poses with the bonds half made, tried to climb from 6 of them to saddles, and drove the bonds from 26 other starts, and found 0 paths. A path, or another reaction altogether, may exist. Beside those counts, a second search from 25 new starts, with another learned potential, offered DFT no further path. Paths that begin after some other reaction were refused. That was so for 1 of the first search's tries, so another reaction may come first. Products with no other broken bond were also sought from every side of the bond. In a further try DFT led the etchant to the bond along 5 open lines, which PET-MAD had helped to choose. On a line, one of the etchant's atoms was held near points 0.2 Å apart while the rest relaxed roughly, and was then let go. Saddles were sought freely from the humps of any line that ended as asked. Of 5 starts, 1 gave the step's new bonds with no other change, and 4 took the etchant to another atom or bond. That gave no whole path that could be used.", "zero_point_terms": "They are harmonic, from the vibrations of 9 atoms at and around the reacting bonds, with all the others held.", "warnings": "The optimiser's points go through the program's interface for dynamics, which can warn of a trajectory's energy whenever the search jumps to an unrelated structure. A real change of electronic state at a given structure shows against its single point, and is then listed as a doubt."}, "known_errors": ["For five abstractions of H from silanes and germane by H or Br atoms in the gas, whose measured activation energies are 0.03 to 0.22 eV, r²SCAN+rVV10 and HSE06-D3(BJ) gave no barrier, and CCSD(T) on r²SCAN+rVV10's paths was 67% too low, so all missed our mark. The highest step of one atom's removal didn't predict the measured activation energies of eight whole etches of Si and SiO₂, and missed our mark. Three of those, all by halogens or their atoms, had a stage for which no path to a stable product was found, and the other five were off by 0.8 eV on average (about 80%).", "In a random 44 steps with a whole barrier, a harder search from another seed moved that by a mean 0.04 eV (3%), and lowered no highest saddle by over 0.05 eV, but in two it found only a barrier 0.3 or 0.5 eV (5 or 48%) higher. Of eight with a partial or stray path, it lowered one by 1.05 eV (75% of those barriers' mean). Of 11 with no barrier, it gave a saddle in one. ", "Energies are electronic ones, extrapolated to no smearing, with no zero-point, thermal or entropy terms and no spin–orbit coupling. They hold for this slab and coverage, and the slab's size wasn't varied for this case.", "A surface that earlier steps prepared may not be in its lowest form. ", "So the lack of a path doesn't show that this step is hard."], "doubts": ["Semilocal DFT spreads an unpaired electron too widely, which usually lowers a radical's barriers, and can remove them.", "The alloy is one random arrangement, with each layer half Ge and every dimer Si–Ge, whereas Ge gathers at a real face.", "Some of these results are doubtful; see the notes after them."], "reacting_bonds": {"mechanism_searched": "The radical binds to the reacting Ge atom, and the bond parts. An attack on the bond's other atom is another step.", "where_the_product's_search_began": "directly", "bonds_to_form": ["Ge50–H83"], "bonds_to_break": ["Ge50–Si42"]}, "outcome": "No path for this step was found, so the barrier is unknown. The search ended thus: “The search with the potential found no path.” The product is the lowest that a separate search with the potential found, relaxed by DFT. That was the first search's, and a lower one was then found. One line along which DFT led the etchant ended with the step's bonds made and parted, but only after the etchant had bound to another atom and been led on from there.", "values": [{"quantity": "barrier", "definition": "No path was found.", "eV": null}, {"quantity": "reaction energy", "definition": "The energy of the surface after the step less that of the reactants apart. It's negative where the step releases energy.", "eV": {"r²SCAN+rVV10": -1.22, "HSE06-D3(BJ)": -1.12, "rev-vdW-DF2": -1.29, "RPBE": -1.04}, "agreement": "The slab's 3 methods with dispersion agree on the sign, and span 0.17 eV, or 14% of r²SCAN+rVV10's value. RPBE, without dispersion, has the same sign as r²SCAN+rVV10.", "zero_point_term_to_add_eV": {"r²SCAN+rVV10": 0.2}}, {"quantity": "reaction energy to the lowest product found", "definition": "The same equation's energy, to the lowest product found, which DFT had met while it tried other paths or forms, at this or a like site, and relaxed again here. No path to that product is given. This case's series take this value. Its route or site: directly. In it Si42 is bonded to Si37, Si49 and Si34; Ge50 is bonded to H83, F81, F74 and Si47; H83 is bonded to Ge50.", "eV": {"r²SCAN+rVV10": -1.32, "HSE06-D3(BJ)": -1.22, "rev-vdW-DF2": -1.42, "RPBE": -1.21}, "agreement": "The slab's 3 methods with dispersion agree on the sign, and span 0.20 eV, or 15% of r²SCAN+rVV10's value. RPBE, without dispersion, has the same sign as r²SCAN+rVV10."}], "states": {"about": "All of these are r²SCAN+rVV10's, unless a key names another method. An atom's number is its place in the cell, and a bonded neighbour is any atom within about 1.3 times the sum of the covalent radii, which at a saddle can be a mere contact. Energies count from the surface before the step, with any arriving gas far away. Stiff vibrations are the harmonic ones above 1300 cm⁻¹, of the atoms around the reacting bonds alone. Bader's charges are left out where their basins were doubtful, and on a slab with covalent bonds between like atoms, where their signs can mislead. Löwdin's are on another scale, and are too positive by the electrons that their orbitals miss, as their mean shows. Atoms' moments are Hirshfeld's. A slab's gap and edges are those of the whole thin slab at its k-points, surface states and underside included, so they aren't the material's own. Those points omit Γ, so they can overstate even the slab's gap, and serve only to compare states. The dipole is the whole cell's, and is positive where its positive end is on top.", "in_order": [{"state": "the surface before the step", "is": "a minimum", "lengths_Å": {"Ge50–Si42": 2.4}, "bonded_neighbours_Å": {"Si42": "Si49 2.36, Si37 2.36, Si34 2.38, Ge50 2.40", "Ge50": "F81 1.72, F74 1.77, Si47 2.39, Si42 2.40"}, "loewdin_charges_e": {"Si42": -0.06, "Ge50": 1.04, "mean of all atoms": 0.04}, "gap_eV": {"r²SCAN+rVV10": 1.4, "HSE06-D3(BJ)": 1.83}, "band_edges_from_the_vacuum_eV": {"r²SCAN+rVV10": {"highest_filled": -7.02, "lowest_empty": -5.62}, "HSE06-D3(BJ)": {"highest_filled": -7.37, "lowest_empty": -5.55}}, "dipole_e_Å": -1.4}, {"state": "the arriving gas", "is": "an atom of H", "bonded_neighbours_Å": {"H83": "none"}, "loewdin_charges_e": {"H83": 0.0, "mean of all atoms": 0.0}, "moments_muB": {"molecule": 1.0, "H83": 1.0}}, {"state": "the surface after the step", "is": "a minimum", "energy_eV": -1.22, "lengths_Å": {"Ge50–H83": 1.52, "Ge50–Si42": 3.43}, "stiff_vibrations_per_cm": [2167], "bonded_neighbours_Å": {"Si42": "Si37 2.32, Si49 2.32, Si34 2.33", "Ge50": "H83 1.52, F74 1.75, F81 1.75, Si47 2.40", "H83": "Ge50 1.52"}, "loewdin_charges_e": {"Si42": 0.03, "Ge50": 1.12, "H83": 0.0, "mean of all atoms": 0.04}, "moments_muB": {"cell": 1.0, "Si42": 0.49}, "gap_eV": {"r²SCAN+rVV10": 0.85, "HSE06-D3(BJ)": 1.18}, "band_edges_from_the_vacuum_eV": {"r²SCAN+rVV10": {"highest_filled": -6.25, "lowest_empty": -5.4}, "HSE06-D3(BJ)": {"highest_filled": -6.52, "lowest_empty": -5.34}}, "dipole_e_Å": -1.12}]}, "structures": {"about": "Positions in Å of the reacting groups and the atoms that hold them, with the vacuum along +z. The minima and saddles are r²SCAN+rVV10's. The slab is periodic in its plane, so two bonded atoms may be printed a cell apart.", "the surface before the step": "Si34 5.51 8.29 12.59; Si37 8.32 5.56 12.41; Si42 6.91 6.82 13.83; Si47 9.80 9.71 13.90; Si49 6.03 5.08 15.15; Ge50 8.17 8.42 15.10; F74 6.92 9.63 15.39; F81 8.54 7.99 16.72", "the surface after the step": "Si34 5.51 8.31 12.56; Si37 8.32 5.56 12.40; Si42 6.87 6.80 13.70; Si47 9.80 9.73 13.92; Si49 6.05 5.15 15.12; Ge50 8.60 8.88 15.81; F74 8.57 7.13 15.89; F81 6.91 9.26 15.54; H83 8.90 9.32 17.24"}, "notes_on_the_results": {"doubts": ["The program warned of the electronic state or energy of the lowest product (changed spin)."]}, "run_times": ["r²SCAN+rVV10 relaxation, with the learned potential PET-MAD choosing the steps, 10 runs (80 to 83 atoms): 42 to 1,142 s each on 16 vCPUs (AMD EPYC, Intel Xeon, Intel Xeon 6975P-C).", "r²SCAN+rVV10 single point, with a search for lower electronic states, 12 runs (80 to 83 atoms): 64 to 477 s each on 16 vCPUs (AMD EPYC, Intel Xeon, Intel Xeon 6975P-C).", "search for the lowest product with the learned potential PET-MAD and D3(BJ), 2 runs (82 to 83 atoms): 257 to 378 s each on 16 vCPUs (AMD EPYC).", "r²SCAN+rVV10 relaxation of a molecule in the DFT code, with the learned potential PET-MAD choosing the steps, 2 runs (1 to 2 atoms): 16 to 28 s each on 8 vCPUs (AMD EPYC).", "r²SCAN+rVV10 single point of a molecule in the DFT code, with a search for lower electronic states, 2 runs (1 to 2 atoms): 18 to 33 s each on 8 vCPUs (AMD EPYC).", "relaxations with the learned potential PET-MAD and D3(BJ) (82 atoms): 176 s on 8 vCPUs (Intel Xeon).", "search for the step's paths with the learned potential PET-MAD and D3(BJ), 2 runs (83 atoms): 309 to 2,886 s each on 16 vCPUs (AMD EPYC, Intel Xeon).", "starts for a second search with the learned potential PET-MAD and D3(BJ), 2 runs (83 atoms): 91 to 229 s each on 8 vCPUs (Intel Xeon).", "searches for saddles and their ends with a learned potential, and not DFT, 2 runs (83 atoms): 27 to 42 s each on one shared H100.", "rev-vdW-DF2 single point of a molecule in the DFT code, with a search for lower electronic states (1 atoms): 14 s on 8 vCPUs (AMD EPYC).", "RPBE single point of a molecule in the DFT code, with a search for lower electronic states (1 atoms): 9 s on 8 vCPUs (AMD EPYC).", "HSE06-D3(BJ) single point of a molecule in the DFT code, with a search for lower electronic states (1 atoms): 10 s on 8 vCPUs (AMD EPYC).", "rev-vdW-DF2 single point, with a search for lower electronic states, 4 runs (82 to 83 atoms): 96 to 268 s each on 16 vCPUs (AMD EPYC, Intel Xeon, Intel Xeon 6975P-C).", "RPBE single point, with a search for lower electronic states, 4 runs (82 to 83 atoms): 78 to 229 s each on 16 vCPUs (AMD EPYC, AMD EPYC 9755, Intel Xeon).", "HSE06-D3(BJ) single point, with a search for lower electronic states, 3 runs (82 to 83 atoms): 18 to 23 s each on one H200.", "r²SCAN+rVV10 force constants by finite differences in the DFT code, 4 runs (82 to 83 atoms): 359 to 1,087 s each on 16 vCPUs (AMD EPYC, Intel Xeon).", "r²SCAN+rVV10 force constants by finite differences in the DFT code (1 atoms): 32 s on 8 vCPUs (AMD EPYC).", "r²SCAN+rVV10 search for saddles and their ends in the DFT code, with the learned potential PET-MAD choosing the steps (83 atoms): 482 s on 16 vCPUs (AMD EPYC).", "single points of a molecule or a capped cluster in HSE06-D3(BJ), ωB97M-V, r²SCAN+rVV10, in a triple-zeta basis, in the DFT code, 3 runs (1 to 28 atoms): 4 to 116 s each on 8 vCPUs (AMD EPYC, Intel Xeon).", "search for open lines to the bond with the learned potential PET-MAD and D3(BJ) (83 atoms): 396 s on 16 vCPUs (AMD EPYC).", "r²SCAN+rVV10 search for a direct attack in the DFT code, with the learned potential PET-MAD choosing the steps, 5 runs (83 atoms): 686 to 5,659 s each on 16 vCPUs (AMD EPYC, Intel Xeon).", "search for an intact product with the learned potential PET-MAD and D3(BJ) (83 atoms): 312 s on 16 vCPUs (Intel Xeon).", "HSE06-D3(BJ) single point, with a search for lower electronic states (83 atoms): 20 s on one H100."]}